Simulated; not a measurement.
{"formula": "Zr3GaP", "space_group": "Cmcm", "property": "plasma frequency and Fermi velocity", "method": {"name": "r²SCAN", "program": "The DFT code and BoltzTraP2 26.3.1", "known_error": "In our tests on 28 metals, its plasma frequencies missed the measured ones by 13% in the median and were mostly too high, most of all in the magnets Fe and FeSn, at 1.7 and 2.6 times the measured."}, "notes": ["BoltzTraP2 interpolated the bands from 1205 irreducible k-points. The sums over the Fermi surface are at 300 K, without spin–orbit coupling. The plasma frequency is Drude's, unscreened. All electrons are taken to have one mean free path λ, which isn't calculated. Correlations that make electrons heavier are left out."], "structure": {"cell": {"a": 3.751, "b": 11.256, "c": 9.567}, "sites": [["Zr", "4c", 0, 0.0653, 0.25], ["Zr", "8f", 0, 0.3566, 0.0645], ["Ga", "4c", 0, 0.7502, 0.25], ["P", "4a", 0, 0, 0]], "relaxed_in": "r²SCAN", "starting_structure": "a calculated one from the Open Quantum Materials Database"}, "values": {"plasma_frequency_eV": 2.89, "rms_fermi_velocity_1e5_m_per_s": 3.57, "resistivity_times_mean_free_path_1e-16_ohm_m2": 22.0, "lowest_plasma_frequency_eV": 1.97, "highest_plasma_frequency_eV": 3.27, "resistivity_times_mean_free_path_along_best_axis_1e-16_ohm_m2": 16.2, "resistivity_times_mean_free_path_along_worst_axis_1e-16_ohm_m2": 46.8}, "ground_state": {"method": "r²SCAN", "program": "dft", "energy_above_hull_meV_per_atom": 81, "magnetic_order": "none"}, "notes_on_the_results": {"notes": ["The plasma frequency is 3.27 eV along a, 3.25 along c and 1.97 along b, with a root mean square of 2.89. On their own k-mesh, these sums have 0.51 states per eV and atom at the Fermi level.", "The resistivity times λ is 16.2 × 10⁻¹⁶ Ω m² along c, 18.9 along a and 46.8 along b, with a harmonic mean of 22.0."]}, "run_times": {"this_property": ["r²SCAN single point with band energies, 7 runs (10 atoms, 216 k-points): from 9 s (bands at 83 k-points) to 44 s (bands at 1,205 k-points) on 16 vCPUs (AMD EPYC), summing to 2.4 min.", "BoltzTraP2, band interpolation and Boltzmann transport, 4 runs (10 atoms, 8 bands): from 3 s (83 irreducible k-points) to 9 s (1,205 irreducible k-points) on 4 vCPUs (Intel Xeon), summing to 18 s.", "Together these used 40 vCPU-minutes."]}}